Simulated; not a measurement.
{"formula": "Ba6Bi2SbP", "space_group": "P2_1/c", "property": "orbital make-up of the electronic states", "method": {"name": "r²SCAN+rVV10, with Löwdin's projections of the states", "program": "our DFT code", "known_error": "In our tests on 61 crystals, our DFT code and VASP agreed within 0.05 eV on a centre and 1 point on a share nine times in ten, but another choice of orbitals often changes a share by 10 to 60% of itself, and typically moves a centre by 0.1 eV, or by 0.3 for an early metal's d and 0.7 for a metal's p."}, "notes": ["Our DFT code projects the states on free atoms' orbitals, made orthogonal by Löwdin's method, and our own script averages over energy, so counts and shares are approximate.", "A shell's centre is the mean energy of the middle 80% of its filled states, over all its element's atoms, and its marks are the means around their 10% and 90% points. Its count includes its share of the bonds, so a formally empty shell has one too.", "Energies are from the valence-band top, and states are counted down to −17 eV. A shell may have gaps between its marks, so its centre is a mean and needn't be a level. Weight in a distant band can pull a mark far out, and the centre too.", "The shares of the highest filled and the lowest empty state are means over any states that are degenerate with them. Those within 0.3 eV can differ, since a flatter band nearby can outweigh that state.", "The empty d shell of Ba is projected on for the shares, and not for the counts.", "The d shell of Ba is wide enough to take in part of the neighbours' states, so its weight in the filled states can be too high.", "These states are calculated without spin–orbit coupling, which would split Ba 5p, Bi 6p and Sb 5p.", "The remaining notes are on the crystal's structure and ground state.", "Without spin–orbit coupling, the gap in r²SCAN+rVV10 of a compound of Pb, Bi or Po can be far wider than the real one, as it is in PbTe and Bi₂Te₃.", "With spin–orbit coupling a gap in r²SCAN+rVV10 is usually too narrow, so it needn't be nearer the real one than the gap without."], "caution": "Some of these results are doubtful; see the notes after them.", "structure": {"cell": {"a": 8.42, "b": 9.091, "c": 14.648, "beta": 125.04}, "sites": [["Ba", "4e", 0.1304, 0.181, 0.4357], ["Ba", "4e", 0.2569, 0.6978, 0.4319], ["Ba", "4e", 0.3959, 0.0655, 0.2595], ["Bi", "4e", 0.2219, 0.0799, 0.7494], ["Sb", "2a", 0, 0, 0], ["P", "2d", 0.5, 0, 0.5]], "relaxed_in": "r²SCAN+rVV10", "starting_structure": "a calculated one from the Alexandria database"}, "values": {"filled_shells": {"Ba 5p": {"electrons_per_atom": 6.0, "centre_eV": -13.29, "lower_mark_eV": -13.5, "upper_mark_eV": -13.1}, "Bi 6s": {"electrons_per_atom": 1.9, "centre_eV": -9.19, "lower_mark_eV": -9.5, "upper_mark_eV": -9.1}, "Bi 6p": {"electrons_per_atom": 4.9, "centre_eV": -0.64, "lower_mark_eV": -1.4, "upper_mark_eV": -0.2}, "Sb 5s": {"electrons_per_atom": 1.8, "centre_eV": -7.42, "lower_mark_eV": -8.2, "upper_mark_eV": -7.4}, "Sb 5p": {"electrons_per_atom": 5.0, "centre_eV": -0.62, "lower_mark_eV": -1.6, "upper_mark_eV": -0.1}, "P 3p": {"electrons_per_atom": 5.0, "centre_eV": -0.87, "lower_mark_eV": -1.7, "upper_mark_eV": -0.3}}, "shares_within_0.3_eV_of_the_valence_band_top_percent": {"Sb 5p": 32, "Bi 6p": 30, "Ba 5d": 24, "P 3p": 10, "the rest": 5}, "shares_within_0.3_eV_of_the_conduction_band_bottom_percent": {"Ba 5d": 38, "Bi 6p": 8, "Bi 6s": 6, "Sb 5s": 2, "Sb 5p": 2, "P 3p": 1, "the rest": 43}, "shares_of_the_highest_filled_state_percent": {"Sb 5p": 39, "Ba 5d": 23, "Bi 6p": 20, "P 3p": 14, "the rest": 4}, "shares_of_the_lowest_empty_state_percent": {"Ba 5d": 26, "Bi 6s": 10, "Bi 6p": 5, "Sb 5s": 3, "the rest": 57}}, "ground_state": {"method": "r²SCAN+rVV10", "program": "our DFT code", "energy_above_hull_meV_per_atom": 45, "magnetic_order": "none"}, "notes_on_the_results": {"notes": ["The highest energy at which Ba 5p holds most of the states is −13.00 eV, and the next band begins 3.65 eV above that.", "The rest of the states lies in shells that aren't named, such as most elements' outer s, or in no orbital, as between the atoms. At the conduction-band bottom it is so large that the named shells are a poor description. Most metals' empty p shells aren't projected on, so their neighbours' counts and shares take in part of that weight."]}, "run_times": {"this_property": ["Our DFT code, r²SCAN+rVV10 single point with density of states, 2 runs (20 atoms, 48 k-points, 210-point k-mesh for the density of states): 1.9 to 2.8 min each on 16 vCPUs (AMD EPYC).", "Of these, the runs added for the analysis of the shells (methods run: r²SCAN+rVV10) used 45 vCPU-minutes.", "Of these, the runs added for the analysis of the band edges (methods run: r²SCAN+rVV10) used 30 vCPU-minutes.", "A calculation may also rest on runs that weren't added for it."]}}